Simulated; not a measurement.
{"material": "amorphous SiO₂/largely crystalline HfO₂ with an oxide layer of 75% B and 25% Sm", "family": "dipole layers between amorphous silica and largely crystalline hafnia", "design": {"dopant": "Sm", "codopant": "B", "share": 75}, "added_cations_1e14_per_cm2": {"B": 5.44, "Sm": 1.81}, "method": "Learned potentials made this structure. NEP89 quenched the two films, and PET-MAD relaxed them, and then, with every mass set to 25 u, melted the middle of the stack at 5000 K, held it at 3200 K for 4.5 ps, cooled it to 1400 K in 9 ps and then to 100 K, and relaxed it. r²SCAN in our DFT code at 500 eV (PAW, Γ point, dipole correction) then relaxed it for up to 12 steps, towards 0.12 eV/Å. Atoms tagged 0 stayed where the potentials put them, and those tagged 2 moved as one body. The undoped stacks' and crystalline oxides' values were calculated beforehand in our DFT code, with the same PAW files. A threshold shift is the vacuum step of a blank, which is the same stack with a layer of HfO₂, less this stack's. The learned potential is poor for open 4f shells, so it melted Y in place of Sm, and only the DFT relaxation tells the two apart. There Sm is trivalent, with its 4f electrons held in the core, so their levels are left out of the gap.", "check_against_measurements": "This method missed its check: for six elements, differences between mean shifts were 0.32 V off, where 0.25 was allowed and predicting no change gives 0.44. That supports a large change's direction, and not its size. The other quantities are unchecked. No measured shift was compared for B. No measured shift was compared for Sm.", "limits": "There is no silicon channel, gate metal or fixed charge, and the layer was put at the interface by hand. The potentials have no explicit long-range electrostatics. PET-MAD's energies favour large dipoles more than r²SCAN's do, so it probably exaggerates differences between layers. The slab's free faces can set its gap. The melt's height is fixed by an assumed volume for each oxide, which the added thickness mostly repeats.", "note": "This is one small glass. Its step scatters from glass to glass by 0.6 to 1.2 V, depending on the layer, so only the mean of many is a prediction. A state's shares are as our DFT code divides it among the atoms, and another division would give other shares.", "caution": "Some of these results are doubtful; see the notes after them.", "zero_of_the_shifts": "The blank only adds HfO₂ to HfO₂, which should shift nothing, yet its vacuum step lies 0.26 ± 0.05 V from that of the stack with no layer, for an unknown cause. So the zero of these shifts is unsure by about that much, and those from the blank were mostly more negative than the measured ones. This layer's mean shift is negative from the blank and positive from the stack with no layer, so the calculation doesn't show which way it moves a threshold.", "threshold_shift_of_all_cells_V": {"mean": -0.208, "standard_error": 0.078, "cells": 127, "mean_from_the_stack_with_no_layer": 0.052}, "r2SCAN": {"vacuum_step_hafnia_less_silica_eV": -0.708, "slab_gap_eV": 4.413, "highest_filled_state_shares": {"Si": 0.0, "O": 0.94, "Hf": 0.06, "B": 0.0, "Sm": 0.0}, "lowest_empty_state_shares": {"Si": 0.0, "O": 0.41, "Hf": 0.56, "B": 0.01, "Sm": 0.03}, "threshold_shift_V": -1.209, "largest_force_left_eV_per_angstrom": 0.062, "dopants": {"B": {"effective_coordination_number": 2.97, "oxygen_bond_angstrom": 1.375, "share_of_its_oxygens_on_Si": 0.38, "share_of_its_oxygens_on_Hf": 0.44}, "Sm": {"effective_coordination_number": 6.22, "oxygen_bond_angstrom": 2.4, "share_of_its_oxygens_on_Si": 0.25, "share_of_its_oxygens_on_Hf": 0.67}}, "Si_O_Si_bridges": 42, "oxygens_on_one_Si": 12, "O_O_bonds": 0}, "structure_from_the_learned_potentials": {"cell_angstrom": [10.5, 10.5, 29.0], "elements": "Si Si O O Si O Si O O O O O Si O O O Si O O O O Si O O Si O O O O O Si O O O O O O Si O O Si O O O Si O O O O O O Si O Si O O O Si O Si Si O Si Si Si Si Si O Si O Si O O O O Hf O Hf O O Hf O O Hf Hf Hf O Hf Hf O Hf O O O O O O O O Hf Hf O O O Hf Hf O Hf O O O O O Hf O O Hf Hf O O O Hf O O O O O Hf O O O Hf Hf O O O O Hf Hf Hf O O O O O B O O B O O Sm O O O B O O B O B Sm O B", "tags": "11101100101010010100111100111001100011101110011100100000011110100000011022212222111112112111122221212221221222112112221111211121112221221121212111111111111111111111", "positions_angstrom": [[2.3, 7.682, 11.765], [2.112, 4.716, 10.722], [9.498, 7.805, 10.047], [8.092, 8.083, 7.924], [0.243, 2.921, 9.238], [9.678, 7.931, 12.506], [3.524, 4.917, 7.949], [3.116, 3.634, 7.005], [1.274, 8.753, 11.032], [4.098, 6.416, 5.458], [7.175, 3.892, 13.493], [0.769, 2.7, 6.028], [3.818, 0.704, 14.596], [2.774, 8.664, 6.427], [2.64, 6.227, 7.59], [7.686, 1.45, 9.821], [5.498, 5.743, 6.09], [0.715, 4.273, 10.004], [1.29, 6.825, 5.502], [4.812, 10.078, 6.022], [3.925, 7.739, 11.647], [6.002, 4.328, 12.403], [1.834, 7.956, 13.3], [5.112, 10.146, 10.866], [6.309, 0.128, 6.216], [5.06, 5.32, 7.596], [6.144, 8.269, 13.175], [5.505, 5.809, 12.825], [3.279, 4.635, 9.557], [6.863, 2.955, 7.659], [2.055, 2.389, 6.985], [5.055, 1.8, 9.271], [3.222, 0.823, 11.016], [10.346, 6.828, 7.843], [1.585, 2.335, 8.543], [8.13, 5.674, 8.937], [0.312, 0.639, 15.686], [8.859, 1.178, 10.892], [8.265, 1.755, 12.283], [6.619, 6.899, 6.034], [3.322, 3.532, 13.422], [2.407, 3.865, 12.098], [6.351, 6.993, 10.701], [3.594, 10.123, 8.457], [2.75, 7.057, 6.196], [8.682, 6.486, 14.019], [6.635, 4.367, 10.896], [9.402, 10.169, 11.111], [6.418, 1.572, 5.456], [9.166, 7.465, 5.602], [10.151, 1.99, 10.393], [3.431, 10.082, 6.85], [10.021, 4.987, 6.091], [7.791, 7.989, 6.316], [2.642, 0.963, 6.486], [6.151, 4.342, 5.482], [6.517, 0.387, 7.801], [5.471, 7.322, 12.085], [4.26, 0.054, 13.137], [4.213, 0.472, 9.716], [8.274, 2.644, 13.61], [9.66, 3.036, 8.012], [7.414, 5.76, 10.486], [9.029, 7.041, 8.763], [10.364, 6.546, 6.232], [6.956, 3.012, 6.026], [6.589, 1.735, 8.686], [8.534, 3.008, 5.629], [9.867, 3.431, 6.437], [1.865, 6.234, 11.211], [10.14, 8.736, 11.171], [7.341, 9.453, 5.763], [5.953, 7.386, 23.537], [8.345, 9.135, 21.53], [3.145, 0.385, 23.485], [9.96, 2.34, 15.809], [5.624, 2.136, 21.726], [9.762, 0.382, 22.015], [5.952, 0.386, 23.538], [3.095, 9.136, 21.528], [1.226, 9.61, 16.45], [4.042, 5.528, 17.982], [6.153, 3.27, 16.297], [2.912, 2.257, 19.429], [3.256, 6.036, 16.026], [7.096, 9.135, 23.115], [1.949, 10.102, 18.156], [5.283, 3.728, 18.084], [4.511, 7.385, 22.011], [7.554, 7.289, 15.855], [3.274, 9.049, 19.277], [7.43, 0.126, 18.564], [5.308, 6.336, 16.119], [5.624, 5.635, 21.725], [3.095, 2.136, 21.528], [0.703, 0.382, 23.541], [3.095, 5.638, 21.529], [1.753, 7.689, 15.68], [8.393, 3.886, 23.489], [8.608, 5.772, 19.239], [1.848, 5.632, 23.116], [5.952, 3.886, 23.539], [0.373, 9.134, 21.728], [2.792, 10.17, 15.286], [7.098, 5.634, 23.116], [1.848, 2.133, 23.116], [1.666, 5.623, 17.378], [7.097, 2.134, 23.116], [0.703, 3.883, 23.544], [3.143, 3.885, 23.484], [7.346, 7.659, 18.934], [4.538, 7.346, 19.9], [8.344, 2.136, 21.531], [6.86, 1.284, 16.738], [3.108, 2.135, 14.24], [3.144, 7.386, 23.487], [9.76, 7.383, 22.016], [4.512, 3.886, 22.011], [4.546, 8.602, 17.576], [9.751, 5.536, 17.615], [6.832, 5.252, 18.18], [2.572, 5.6, 19.436], [0.372, 5.633, 21.729], [3.749, 2.526, 17.699], [6.498, 2.344, 18.745], [5.208, 0.585, 15.495], [0.372, 2.134, 21.731], [5.598, 7.047, 18.247], [4.26, 3.791, 19.921], [8.728, 2.128, 17.373], [0.704, 7.383, 23.54], [1.849, 9.132, 23.115], [9.76, 3.883, 22.017], [9.633, 7.392, 19.907], [8.394, 7.386, 23.49], [8.394, 0.384, 23.488], [9.122, 3.865, 19.818], [8.662, 9.205, 19.291], [4.512, 0.387, 22.013], [8.373, 1.982, 19.396], [5.623, 9.136, 21.725], [9.627, 0.44, 19.916], [8.344, 5.637, 21.531], [3.936, 0.419, 19.89], [7.591, 9.901, 16.081], [4.19, 0.159, 11.793], [4.799, 3.324, 12.72], [3.769, 7.56, 14.631], [8.586, 7.485, 14.996], [8.52, 5.941, 11.702], [9.605, 9.278, 17.377], [5.672, 8.683, 15.232], [9.371, 8.584, 15.159], [3.201, 4.695, 14.576], [0.5, 3.77, 16.603], [8.968, 6.792, 12.68], [9.684, 3.29, 14.03], [1.651, 3.813, 19.522], [2.458, 7.879, 14.486], [7.968, 1.792, 14.965], [0.452, 4.976, 17.221], [7.03, 5.152, 15.582], [2.007, 7.485, 19.386], [8.801, 9.302, 16.251]]}, "structure_after_r2SCAN": {"cell_angstrom": [10.5, 10.5, 29.0], "elements": "Si Si O O Si O Si O O O O O Si O O O Si O O O O Si O O Si O O O O O Si O O O O O O Si O O Si O O O Si O O O O O O Si O Si O O O Si O Si Si O Si Si Si Si Si O Si O Si O O O O Hf O Hf O O Hf O O Hf Hf Hf O Hf Hf O Hf O O O O O O O O Hf Hf O O O Hf Hf O Hf O O O O O Hf O O Hf Hf O O O Hf O O O O O Hf O O O Hf Hf O O O O Hf Hf Hf O O O O O B O O B O O Sm O O O B O O B O B Sm O B", "tags": "11101100101010010100111100111001100011101110011100100000011110100000011022212222111112112111122221212221221222112112221111211121112221221121212111111111111111111111", "positions_angstrom": [[2.28, 7.713, 11.607], [2.08, 4.706, 10.683], [9.416, 7.85, 10.024], [8.092, 8.083, 7.924], [0.242, 2.927, 9.227], [9.735, 7.842, 12.426], [3.524, 4.917, 7.949], [3.116, 3.634, 7.005], [1.239, 8.717, 10.825], [4.098, 6.416, 5.458], [7.061, 3.932, 13.341], [0.769, 2.7, 6.028], [3.77, 0.576, 14.475], [2.774, 8.664, 6.427], [2.64, 6.227, 7.59], [7.752, 1.406, 9.722], [5.498, 5.743, 6.09], [0.684, 4.316, 9.933], [1.29, 6.825, 5.502], [4.812, 10.078, 6.022], [3.886, 7.792, 11.378], [5.873, 4.267, 12.237], [1.874, 8.157, 13.114], [5.22, 10.118, 10.792], [6.309, 0.128, 6.216], [5.06, 5.32, 7.596], [6.16, 8.088, 12.914], [5.203, 5.708, 12.486], [3.272, 4.642, 9.548], [6.863, 2.955, 7.659], [2.055, 2.389, 6.985], [5.063, 1.802, 9.283], [3.272, 0.698, 11.018], [10.346, 6.828, 7.843], [1.585, 2.335, 8.543], [8.13, 5.674, 8.937], [0.279, 0.516, 15.392], [8.878, 1.163, 10.837], [8.17, 1.778, 12.142], [6.619, 6.899, 6.034], [3.274, 3.376, 13.26], [2.332, 3.739, 11.974], [6.278, 6.906, 10.486], [3.594, 10.123, 8.457], [2.75, 7.057, 6.196], [8.767, 6.382, 13.93], [6.611, 4.286, 10.773], [9.419, 10.173, 11.144], [6.418, 1.572, 5.456], [9.166, 7.465, 5.602], [10.182, 1.986, 10.388], [3.431, 10.082, 6.85], [10.021, 4.987, 6.091], [7.791, 7.989, 6.316], [2.642, 0.963, 6.486], [6.151, 4.342, 5.482], [6.517, 0.387, 7.801], [5.375, 7.233, 11.833], [4.351, -0.131, 13.083], [4.258, 0.442, 9.702], [8.164, 2.699, 13.433], [9.66, 3.036, 8.012], [7.367, 5.7, 10.409], [9.029, 7.041, 8.763], [10.364, 6.546, 6.232], [6.956, 3.012, 6.026], [6.589, 1.735, 8.686], [8.534, 3.008, 5.629], [9.867, 3.431, 6.437], [1.858, 6.198, 11.254], [10.134, 8.73, 11.127], [7.341, 9.453, 5.763], [5.822, 7.231, 23.229], [8.214, 8.98, 21.222], [3.014, 0.23, 23.177], [9.893, 2.204, 15.539], [5.493, 1.981, 21.418], [9.631, 0.227, 21.707], [5.821, 0.231, 23.229], [2.965, 8.982, 21.22], [1.12, 9.485, 16.227], [3.914, 5.368, 17.69], [6.052, 3.161, 16.063], [2.76, 2.061, 19.118], [3.195, 5.928, 15.778], [6.966, 8.98, 22.807], [1.834, 10.045, 17.924], [5.123, 3.564, 17.801], [4.38, 7.231, 21.702], [7.575, 7.291, 15.684], [3.154, 8.907, 18.989], [7.314, -0.014, 18.278], [5.309, 6.203, 15.9], [5.493, 5.48, 21.417], [2.964, 1.982, 21.22], [0.572, 0.227, 23.233], [2.964, 5.484, 21.22], [1.731, 7.601, 15.454], [8.262, 3.732, 23.181], [8.489, 5.626, 18.985], [1.717, 5.478, 22.807], [5.821, 3.732, 23.231], [0.242, 8.979, 21.419], [2.763, 10.004, 15.118], [6.967, 5.48, 22.808], [1.717, 1.978, 22.807], [1.488, 5.539, 17.08], [6.966, 1.98, 22.808], [0.572, 3.729, 23.235], [3.012, 3.73, 23.176], [7.222, 7.515, 18.669], [4.394, 7.171, 19.612], [8.214, 1.982, 21.223], [6.783, 1.204, 16.506], [3.041, 1.963, 14.036], [3.014, 7.231, 23.178], [9.63, 7.228, 21.708], [4.381, 3.732, 21.703], [4.399, 8.432, 17.311], [9.523, 5.35, 17.212], [6.72, 5.092, 17.992], [2.44, 5.445, 19.144], [0.242, 5.478, 21.421], [3.623, 2.345, 17.402], [6.41, 2.223, 18.465], [5.134, 0.512, 15.396], [0.241, 1.979, 21.422], [5.478, 6.89, 17.982], [4.119, 3.626, 19.623], [8.692, 2.021, 17.123], [0.574, 7.228, 23.232], [1.718, 8.977, 22.806], [9.63, 3.728, 21.708], [9.526, 7.234, 19.587], [8.263, 7.231, 23.182], [8.263, 0.229, 23.18], [9.046, 3.731, 19.531], [8.528, 9.066, 19.014], [4.381, 0.232, 21.704], [8.275, 1.851, 19.118], [5.492, 8.981, 21.417], [9.507, 0.292, 19.622], [8.214, 5.482, 21.222], [3.847, 0.265, 19.596], [7.613, 9.905, 15.767], [4.28, 0.036, 11.745], [4.749, 3.175, 12.555], [3.726, 7.394, 14.372], [8.63, 7.429, 14.845], [8.453, 5.918, 11.625], [9.54, 9.208, 17.155], [5.647, 8.578, 14.99], [9.404, 8.543, 14.947], [3.15, 4.526, 14.411], [0.423, 3.63, 16.323], [8.993, 6.72, 12.589], [9.572, 3.338, 13.858], [1.533, 3.656, 19.192], [2.456, 7.867, 14.29], [7.88, 1.799, 14.748], [0.307, 4.853, 16.891], [7.276, 5.013, 15.601], [1.888, 7.343, 19.054], [8.783, 9.277, 16.001]]}, "notes_on_the_results": {"known_limit": "Where our DFT code holds a lanthanide's 4f shell in the core, it uses pslibrary's PAW files with an added f projector. That projector was set by agreement with VASP, so a repeat in VASP isn't wholly independent. "}, "run_times": ["melt and quench of 2 cells with the learned potential PET-MAD, 64 runs (164 atoms): 2,184 to 7,458 s each on 4 vCPUs (AMD EPYC, Intel Xeon).", "r²SCAN relaxation in our DFT code, 128 runs (164 atoms): 127 to 865 s each on 16 vCPUs (AMD EPYC, Intel Xeon).", "HSE06 single point in our DFT code, 4 runs (164 atoms): 640 to 742 s each on 16 vCPUs (AMD EPYC, Intel Xeon)."]}